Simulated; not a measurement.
{"formula": "Bi8Te9", "space_group": "R-3m", "property": "phonon spectrum", "method": {"name": "harmonic phonons by finite displacements in r²SCAN+rVV10", "program": "The DFT code for the forces and phonopy 4.13 for the interpolation, with our own scripts for the force constants and sums", "known_error": "In our tests on crystals that r²SCAN makes metals without moments, the entropy at 298 K was typically 2% from the measured one and at worst 13% too low (13 crystals), the highest optical frequency at Γ, without any longitudinal shift, typically 4% and at worst 14% (14), and the zone's boundary wasn't tested."}, "notes": ["The force constants are from frozen waves at 4 distinct wavevectors, on a superlattice that is at least 8 Å across. One 10.5 Å across wasn't run, since it might have passed our limits on one calculation's memory, time or number of runs.", "The k-mesh stands for a supercell 44 Å across, and not the 48 or more that we aim at in a metal, to keep within our limits on one calculation's memory and time. The softest waves were calculated again with more k-points.", "The electrons are smeared by 0.15 eV, which weakens any anomaly that comes from the Fermi surface.", "The sums over the modes are given whether or not the crystal survives to each temperature, and leave out anharmonicity, thermal expansion and the electrons' part.", "The k-points can move a metal's low modes far: in our tests a denser mesh raised one by half in one metal, and made a large imaginary one real in another.", "An instability that the Fermi surface causes between the calculated wavevectors could be missed, as could a weak one to a uniform strain.", "The Debye temperature is that of a Debye spectrum with the same mean frequency, and can lie far from the usual one, which rests on the sound waves.", "The dispersion's lines are in the reciprocal axes of the conventional cell, and run from Γ up to the wave that doubles the primitive cell. A point with * is interpolated, which is least sure for the lowest branches, and can make a real mode imaginary. On a superlattice under 10 Å across, a low mode with * can be off by half or more, as one was in our test of HfVGe.", "Wavevectors q are in the reciprocal axes of the conventional cell.", "The vibrations are calculated without spin–orbit coupling, which can shift them with such heavy atoms."], "caution": "Some of these results are doubtful; see the notes after them.", "values": {"has_imaginary_modes": false, "highest_frequency_cm-1": 144, "optical_frequencies_at_gamma_cm-1": [13, 13, 13, 13, 18, 18, 22, 22, 31, 37, 37, 38, 38, 38, 38, 56, 59, 60, 67, 67, 75, 75, 76, 76, 102, 102, 102, 102, 103, 103, 104, 104, 107, 107, 108, 108, 109, 113, 113, 115, 116, 130, 132, 139, 141, 143, 143, 144], "frequencies_at_zone_boundary_cm-1": {"q = (0, 0, 3/2)": [7, 7, 8, 8, 9, 10, 15, 15, 22, 22, 22, 31, 37, 37, 38, 38, 39, 39, 56, 58, 60, 68, 68, 73, 73, 77, 77, 102, 102, 102, 102, 103, 103, 104, 104, 106, 106, 108, 108, 113, 113, 113, 115, 116, 130, 137, 138, 142, 143, 143, 144], "q = (1/2, 0, 1/2)": [32, 33, 34, 34, 37, 38, 39, 40, 47, 50, 51, 51, 51, 52, 52, 57, 58, 58, 70, 71, 71, 75, 78, 79, 82, 84, 84, 95, 97, 98, 98, 99, 99, 100, 102, 103, 104, 104, 106, 108, 108, 109, 109, 110, 117, 118, 119, 121, 129, 129, 130], "q = (0, 1/2, 1)": [32, 32, 34, 34, 37, 38, 39, 40, 48, 50, 51, 51, 52, 52, 53, 57, 58, 58, 70, 71, 71, 74, 78, 79, 82, 83, 84, 95, 97, 98, 98, 99, 99, 100, 102, 103, 104, 105, 105, 108, 108, 108, 109, 110, 117, 118, 119, 121, 129, 129, 130]}, "dispersion_cm-1": {"(ζ, 0, 0)": {"ζ = 0": [0, 0, 0, 13, 13, 13, 13, 18, 18, 22, 22, 31, 37, 37, 38, 38, 38, 38, 56, 59, 60, 67, 67, 75, 75, 76, 76, 102, 102, 102, 102, 103, 103, 104, 104, 107, 107, 108, 108, 109, 113, 113, 115, 116, 131, 132, 139, 141, 143, 143, 144], "ζ = 3/4*": [24, 29, 31, 33, 35, 37, 38, 39, 41, 41, 42, 42, 42, 44, 46, 53, 54, 54, 66, 66, 67, 82, 83, 84, 85, 86, 87, 93, 95, 98, 98, 100, 101, 101, 102, 102, 102, 103, 104, 110, 110, 111, 113, 114, 124, 126, 126, 128, 128, 129, 131], "ζ = 3/2": [32, 33, 34, 34, 37, 38, 39, 40, 47, 50, 51, 51, 51, 52, 52, 57, 58, 58, 70, 71, 71, 75, 78, 79, 82, 84, 84, 95, 97, 98, 98, 99, 99, 100, 102, 103, 104, 104, 106, 108, 108, 109, 109, 110, 117, 118, 119, 121, 129, 129, 130]}, "(ζ, ζ, 0)": {"ζ = 0": [0, 0, 0, 13, 13, 13, 13, 18, 18, 22, 22, 31, 37, 37, 38, 38, 38, 38, 56, 59, 60, 67, 67, 75, 75, 76, 76, 102, 102, 102, 102, 103, 103, 104, 104, 107, 107, 108, 108, 109, 113, 113, 115, 116, 131, 132, 139, 141, 143, 143, 144], "ζ = 1/3*": [38, 38, 41, 41, 42, 43, 43, 43, 52, 53, 53, 53, 53, 57, 59, 66, 66, 66, 79, 79, 79, 89, 89, 89, 90, 90, 90, 90, 90, 91, 98, 98, 100, 100, 100, 101, 101, 103, 103, 104, 104, 104, 110, 113, 113, 113, 113, 116, 116, 116, 116], "ζ = 1/2": [32, 33, 34, 34, 37, 38, 39, 40, 47, 50, 51, 51, 51, 52, 52, 57, 58, 58, 70, 71, 71, 75, 78, 79, 82, 84, 84, 95, 97, 98, 98, 99, 99, 100, 102, 103, 104, 104, 106, 108, 108, 109, 109, 110, 117, 118, 119, 121, 129, 129, 130]}, "(0, 0, ζ)": {"ζ = 0": [0, 0, 0, 13, 13, 13, 13, 18, 18, 22, 22, 31, 37, 37, 38, 38, 38, 38, 56, 59, 60, 67, 67, 75, 75, 76, 76, 102, 102, 102, 102, 103, 103, 104, 104, 107, 107, 108, 108, 109, 113, 113, 115, 116, 131, 132, 139, 141, 143, 143, 144], "ζ = 3/4*": [4, 4, 5, 11, 11, 14, 14, 14, 21, 22, 22, 31, 37, 37, 38, 38, 39, 39, 56, 59, 60, 67, 67, 74, 74, 77, 77, 102, 102, 102, 102, 103, 103, 104, 104, 106, 106, 108, 108, 111, 113, 113, 115, 116, 130, 134, 139, 141, 143, 143, 144], "ζ = 3/2": [7, 7, 8, 8, 9, 10, 15, 15, 22, 22, 22, 31, 37, 37, 38, 38, 39, 39, 56, 58, 60, 68, 68, 73, 73, 77, 77, 102, 102, 102, 102, 103, 103, 104, 104, 106, 106, 108, 108, 113, 113, 113, 115, 116, 130, 137, 138, 142, 143, 143, 144]}}, "density_of_states": {"bin_width_cm-1": 10, "percent_of_modes": [0, 1, 2, 10, 12, 10, 3, 5, 10, 11, 19, 9, 7, 2, 0]}, "mean_frequency_cm-1": 81, "mean_frequency_by_element_cm-1": {"Bi": 70, "Te": 90}, "debye_temperature_of_the_mean_frequency_K": 154, "widest_gap_cm-1": 0, "zero_point_energy_meV_per_atom": 15.0, "vibrational_free_energy_meV_per_atom": {"50 K": 13, "100 K": 3, "200 K": -32, "298 K": -80, "600 K": -269, "1000 K": -581}, "vibrational_entropy_J_per_K_mol_atoms": {"50 K": 11.6, "100 K": 25.1, "200 K": 41.3, "298 K": 51.1, "600 K": 68.4, "1000 K": 81.1}, "isochoric_heat_capacity_J_per_K_mol_atoms": {"50 K": 16.1, "100 K": 22.1, "200 K": 24.2, "298 K": 24.6, "600 K": 24.9, "1000 K": 24.9}, "isochoric_specific_heat_at_298_K_J_per_g_K": 0.148, "mean_on_site_force_constant_N_per_m": {"Bi": 74, "Te": 66}, "rms_displacement_along_one_axis_at_298_K_Å": {"Bi": 0.122, "Te": 0.108}, "rms_displacement_along_one_axis_at_0_K_Å": {"Bi": 0.039, "Te": 0.041}, "rms_displacement_by_axis_at_298_K_Å": {"Bi": {"c": 0.137, "perpendicular to c": 0.114}, "Te": {"c": 0.116, "perpendicular to c": 0.104}}}, "measured": ["The measured standard entropy is 52.76 J/(K·mol of atoms), at 298 K, from electromotive force measurements (Hasanova et al., Physics and Chemistry of Solid State, 2020).", "A measured entropy includes any share of the spins and of the conduction electrons, and what expansion adds, which a value at a fixed volume leaves out.", "Measured: standard entropy 896.9 J/(mol K) (powder, 298 K, EMF of concentration cells)."], "structure": {"cell": {"a": 4.414, "c": 105.661}, "sites": [["Bi", "6c", 0, 0, 0.1176], ["Bi", "6c", 0, 0, 0.1745], ["Bi", "6c", 0, 0, 0.3526], ["Bi", "6c", 0, 0, 0.4126], ["Te", "3a", 0, 0, 0], ["Te", "6c", 0, 0, 0.0632], ["Te", "6c", 0, 0, 0.2348], ["Te", "6c", 0, 0, 0.298], ["Te", "6c", 0, 0, 0.4672]], "relaxed_in": "r²SCAN+rVV10", "starting_structure": "a calculated one from the Materials Project"}, "ground_state": {"method": "r²SCAN+rVV10", "program": "dft", "energy_above_hull_meV_per_atom": 1, "magnetic_order": "none"}, "notes_on_the_results": {"notes": ["The zone's boundary is listed only where a wave doubles the cell. The softest mode there has 66% of its kinetic energy on Bi and 34% on Te, and moves the atoms mostly perpendicular to c.", "The spectrum has no gap wider than 6 cm⁻¹.", "The displacements are rough, since they rest on long waves that slide layers, chains or molecules past one another.", "It's calculated as a metal, without LO–TO splitting, so if the real crystal has a gap, the top of each band of modes may be too low.", "The remaining notes are on the crystal's structure and ground state.", "The ground state's bands, in r²SCAN+rVV10, touch or overlap only slightly, and that functional can close a real gap.", "Spin–orbit coupling takes the ground state's density of states at the Fermi level from 0.01 to 0.07 per eV per atom."]}, "run_times": {"this_property": ["r²SCAN+rVV10 single point, 74 runs: from 17 s (17 atoms, 200 k-points) to 7.1 min (34 atoms, 196 k-points) on 16 vCPUs (AMD EPYC), summing to 4.4 h.", "phonopy, phonon spectrum and thermal properties from given force constants (17 atoms): 2 s on 4 vCPUs (AMD EPYC).", "phonopy, phonon density of states from given force constants (17 atoms): 2 s on 4 vCPUs (AMD EPYC).", "phonopy, phonon dispersion from given force constants (17 atoms): 1 s on 4 vCPUs (AMD EPYC).", "Together these used 71 vCPU-hours."]}}